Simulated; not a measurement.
{"formula": "ErBi2O4Cl", "space_group": "P4/mmm", "property": "point defect", "of": {"defect": "O on Cl's site"}, "method": {"name": "HSE06 supercell at one k-point, with the atoms held where r²SCAN left them after a search in PBEsol, and corrected for its size", "program": "VASP 6.6.1, with our DFT code for the band gap and the permittivities, and pydefect 0.10.1 for the correction"}, "notes": ["Charges from +1 to −1 were calculated, in a supercell of 64 atoms whose images lie 10.9 Å apart. There, at one mean-value k-point, away from Γ, VASP relaxed eleven defect structures with PBEsol, and then, with r²SCAN, the best at each charge that the defect held. A relaxation stops, often at its first step in the second functional, once it is predicted to gain under 4 meV more in the first or 8 meV in the second, and that gain is counted. One that runs out of steps may have up to 50 meV left. The size correction (after Kumagai and Oba) uses a static permittivity of 17 to 27 by axis.", "Only the nearest neighbours are listed, so longer bonds may be left out.", "The remaining notes are on the crystal's structure and ground state.", "Er is calculated as trivalent, with its 4f electrons held in the core, so their moment and levels are left out. Its PAW file is pslibrary's, regenerated with an added f projector that was set by agreement with VASP.", "The gap in r²SCAN is typically 20 to 30% too narrow, by our tests.", "With spin–orbit coupling a gap in r²SCAN is usually too narrow, so it needn't be nearer the real one than the gap without.", "The ground state's values with spin–orbit coupling are our DFT code's without it, plus the changes that VASP finds in r²SCAN, since our DFT code can't add it with our PAW files that hold 4f electrons in the core."], "caution": "Some of these results are doubtful; see the notes after them.", "structure": {"cell": {"a": 3.84, "c": 8.956}, "sites": [["Er", "1a", 0, 0, 0], ["Bi", "2h", 0.5, 0.5, 0.2761], ["O", "4i", 0, 0.5, 0.1513], ["Cl", "1b", 0, 0, 0.5]], "relaxed_in": "r²SCAN", "starting_structure": "a measured one from the Crystallography Open Database"}, "values": {"host_band_gap_eV": 2.45, "stable_charges": [1, 0, -1], "transition_levels": [{"charges": "+1/0", "above_valence_band_eV": 0.9, "below_conduction_band_eV": 1.55}, {"charges": "0/-1", "above_valence_band_eV": 0.93, "below_conduction_band_eV": 1.51}]}, "ground_state": {"method": "r²SCAN", "program": "our DFT code", "energy_above_hull_meV_per_atom": 0, "magnetic_order_without_4f_moments": "none"}, "notes_on_the_results": {"notes": ["VASP then ran HSE06 on three of the defect's structures and on the perfect cell, with the atoms held. Those are the states that were stable in r²SCAN or might become so, and the hybrid hasn't tested any other charge. The valence-band top is the perfect cell's highest level, moved by r²SCAN's step from its k-point to the true top, and the gap of 2.4 eV is HSE06's by our DFT code. These values leave out spin–orbit coupling, which narrows the ground state's gap by 0.16 eV. The 4f electrons of Er are held in the core, so any band edge, level or trapping that they would bring is left out.", "As the Fermi level rises through the gap, the defect's charge goes from +1 to 0, then −1. (+1/0) lies 0.90 eV above the valence-band top and 1.55 eV below the conduction-band bottom. (0/−1) lies 0.93 eV above the valence-band top and 1.51 eV below the conduction-band bottom.", "Counting from the valence-band top, the study from r²SCAN's energies, in the same gap, has (+1/0) at 0.87 eV; (0/−1) at 0.96 eV.", "At a charge of −1, it has 6 Bi at 2.23 to 3.57 Å, 4 O at 2.73 to 3.57 Å, 3 Cl at 3.31 to 3.94 Å and 1 Er at 3.83 Å, where Cl had 8 Bi at 3.38 Å, 8 O at 3.67 Å, 4 Cl at 3.84 Å and 2 Er at 4.48 Å (of which 1 Er is now 5.32 Å away, 2 Bi are now 4.32 Å away, 4 O are now 4.06 to 4.72 Å away and 1 Cl is now 4.62 Å away), and lies 1.1 Å off the site. At a charge of 0, with one unpaired electron and 63% of the atoms' spin on one O, it has 4 Bi at 2.23 to 3.45 Å, 4 O at 3.19 to 3.57 Å, 2 Cl at 3.28 Å and 1 Er at 4.41 Å, where Cl had 8 Bi at 3.38 Å, 8 O at 3.67 Å, 4 Cl at 3.84 Å and 2 Er at 4.48 Å (of which 1 Er is now 4.82 Å away, 4 Bi are now 3.70 to 4.47 Å away, 4 O are now 4.05 to 4.38 Å away and 2 Cl are now 4.69 Å away), and lies 1.2 Å off the site. At a charge of +1, it has 4 Bi at 2.00 to 3.55 Å, 4 O at 3.08 to 3.76 Å, 2 Cl at 3.17 Å and 1 Er at 4.44 Å, where Cl had 8 Bi at 3.38 Å, 8 O at 3.67 Å, 4 Cl at 3.84 Å and 2 Er at 4.48 Å (of which 1 Er is now 5.10 Å away, 4 Bi are now 3.97 to 4.93 Å away, 4 O are now 4.24 to 4.77 Å away and 2 Cl are now 5.07 Å away), and lies 1.6 Å off the site.", "The charge 0 is stable by only 0.02 eV, which is within this method's error, so it may not be stable at all. In such a compound of Bi, HSE06's gap may be too wide as well as too narrow, and the levels' depths err with it.", "The remaining notes are on the crystal's structure and ground state.", "The ground state's band edges weren't searched for again with spin–orbit coupling, so its gap with that may be too wide."], "on_the_method": {"known_error": "This sort of defect wasn't checked systematically, but donors' levels deeper than 0.1 eV were 0.3 eV from measured ones on average, and anion vacancies' 0.5 eV."}}, "run_times": {"this_property": ["Our DFT code, r²SCAN single point, 2 runs (8 atoms): 7 s (72 k-points) and 8 s (294 k-points) on 4 vCPUs (AMD EPYC).", "Our DFT code, HSE06 single point with band energies (8 atoms, 72 k-points, bands at 2 k-points): 31 s on 16 vCPUs (AMD EPYC).", "Our DFT code, r²SCAN single point with band energies (8 atoms, 128 k-points, bands at 4 k-points): 10 s on 4 vCPUs (AMD EPYC).", "Our DFT code, r²SCAN DFPT Γ-point phonons, permittivity and Born charges with their ground state (8 atoms, 100 k-points, 400-point k-mesh for the field's response in a reduced basis, 1,176-point k-mesh for the sum of the electric susceptibility): 99 s on 16 vCPUs (AMD EPYC).", "pydefect, finite-size charge corrections, 11 runs: 2 to 3 s each on 4 vCPUs (AMD EPYC), summing to 27 s.", "Its runs, timed or not, include those on the perfect crystal, and the semilocal search for the defect's structures."]}}